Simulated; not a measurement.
{"formula": "Sc2CoPtGa4", "space_group": "Amm2", "property": "plasma frequency and Fermi velocity", "method": {"name": "r²SCAN", "program": "The DFT code and BoltzTraP2 26.3.1", "known_error": "In our tests on 28 metals, its plasma frequencies missed the measured ones by 13% in the median and were mostly too high, most of all in the magnets Fe and FeSn, at 1.7 and 2.6 times the measured."}, "notes": ["BoltzTraP2 interpolated the bands from 2429 irreducible k-points. The sums over the Fermi surface are at 300 K, without spin–orbit coupling. The plasma frequency is Drude's, unscreened. All electrons are taken to have one mean free path λ, which isn't calculated. Correlations that make electrons heavier are left out.", "These are the figures of the magnetic order that is given, and can change much with that order.", "The remaining notes are on the crystal's structure and ground state.", "r²SCAN puts the magnetic metals Cr, Fe and Co too low in energy beside many of their compounds, so one that has been made can seem unstable, most of all where that element is among its competing phases."], "caution": "The crystal's structure or ground state is in some doubt; see the notes after the results.", "structure": {"cell": {"a": 6.539, "b": 4.117, "c": 9.606}, "sites": [["Sc", "2a", 0, 0, 0], ["Sc", "2b", 0.5, 0, 0.1549], ["Co", "2a", 0, 0, 0.2765], ["Pt", "2b", 0.5, 0, 0.8685], ["Ga", "4c", 0.191, 0, 0.7073], ["Ga", "4c", 0.2879, 0, 0.4367]], "relaxed_in": "r²SCAN", "starting_structure": "a calculated one from the Open Quantum Materials Database"}, "values": {"plasma_frequency_eV": 3.31, "rms_fermi_velocity_1e5_m_per_s": 3.74, "resistivity_times_mean_free_path_1e-16_ohm_m2": 18.2, "lowest_plasma_frequency_eV": 2.45, "highest_plasma_frequency_eV": 4.27, "resistivity_times_mean_free_path_along_best_axis_1e-16_ohm_m2": 11.3, "resistivity_times_mean_free_path_along_worst_axis_1e-16_ohm_m2": 28.5}, "ground_state": {"method": "r²SCAN", "program": "dft", "energy_above_hull_meV_per_atom": 43, "magnetic_order": "antiferromagnetic"}, "notes_on_the_results": {"notes": ["The plasma frequency is 4.27 eV along b, 2.92 along c and 2.45 along a, with a root mean square of 3.31. On their own k-mesh, these sums have 0.48 states per eV and atom at the Fermi level.", "The resistivity times λ is 11.3 × 10⁻¹⁶ Ω m² along b, 24.6 along c and 28.5 along a, with a harmonic mean of 18.2.", "The remaining notes are on the crystal's structure and ground state.", "Only some starts reach its moments, and DFT often gives such a metal moments that the real one lacks, so this one's may not be real."]}, "run_times": {"this_property": ["r²SCAN single point with band energies, 13 runs (16 atoms, 400 k-points, spin-polarised): from 47 s (bands at 65 k-points) to 8.5 min (bands at 480 k-points) on 16 vCPUs, summing to 34 min.", "BoltzTraP2, band interpolation and Boltzmann transport, 5 runs (16 atoms): from 5 s (18 bands, 65 irreducible k-points) to 35 s (20 bands, 2,429 irreducible k-points) on 4 vCPUs (AMD EPYC), summing to 64 s.", "Together these used 9.0 vCPU-hours."]}}